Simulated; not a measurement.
{"formula": "La2Cu4Zn3Al", "space_group": "P-4m2", "property": "optical response and colour of a metal", "method": {"name": "r²SCAN", "program": "dft", "known_error": "In our tests on 21 metals, its reflectance near 633 nm missed the measured one by 4 percentage points in the median, but by 19 to 28 in copper, TiN and AuAl₂, and in an earlier test by 38 in VN."}, "notes": ["The spectrum is that of independent particles, without local fields or spin–orbit coupling. The free electrons' damping isn't calculated, but taken as 0.1 eV. The transitions between bands are smeared by 0.1 eV, and their lifetimes, which would smooth peaks and dips, are left out.", "A reflectance is a flat surface's at normal incidence, and the colour is that of its mirror reflection in daylight. They and ε are means over polarisations. The film is free-standing and has that mean ε, and the sunlight is AM1.5G. The sphere is far smaller than the wavelength, and a value for a range is a mean over photon energy.", "r²SCAN puts the filled d bands of Cu too high, so any transitions from them begin too low, in a true metal by some tenths of an eV. r²SCAN misplaces the f levels of La, so the transitions from or to them are unreliable.", "The lowest plasmon is taken as the first energy at which ε₁ rises through zero with an ε₂ under 2, or under 5 if that zero is sharp. The strongest peak of energy loss can lie far higher. Over 8 eV ε₁ often grazes zero, so the plasmon can be many eV wide, and another zero could have counted. Its energy hasn't been tested against measurement."], "structure": {"cell": {"a": 4.367, "c": 9.57}, "sites": [["La", "2g", 0, 0.5, 0.2416], ["Cu", "1a", 0, 0, 0], ["Cu", "1b", 0.5, 0.5, 0], ["Cu", "2g", 0, 0.5, 0.627], ["Zn", "1c", 0.5, 0.5, 0.5], ["Zn", "2g", 0, 0.5, 0.8819], ["Al", "1d", 0, 0, 0.5]], "relaxed_in": "r²SCAN", "starting_structure": "a calculated one from the Alexandria database"}, "values": {"unscreened_plasma_energy_of_free_electrons_eV": 3.84, "least_unscreened_plasma_energy_over_polarisations_eV": 3.09, "polarisation_of_plasmon_and_onset": "across c", "lowest_plasmon_eV": 12.33, "interband_onset_eV": null, "reflectance_percent": {"450 nm": 59, "550 nm": 62, "633 nm": 70, "650 nm": 70}, "permittivity_at_633_nm": {"ε1": -12, "ε2": 13}, "interband_ε2": {"0.5 eV": 97, "0.75 eV": 65, "1 eV": 49, "1.25 eV": 37, "1.5 eV": 23, "2 eV": 13, "3 eV": 6.6, "5 eV": 6.5}, "plasmonic_quality_−ε1/ε2_at_633_nm": 0.92, "colour_CIELAB": {"L*": 84, "a*": 2, "b*": 5, "C*": 6}, "sunlight_absorbed_by_an_opaque_piece_percent": 31, "daylight_through_a_10_nm_film_percent": 32, "width_of_hyperbolic_range_eV": 0.0, "absorption_of_a_small_sphere_in_water_um2_per_um3": {"400 to 700 nm": 26, "700 to 1350 nm": 3.7}, "mean_interband_ε2_from_800_to_2500_nm": 51}, "ground_state": {"method": "r²SCAN", "program": "dft", "energy_above_hull_meV_per_atom": 53, "magnetic_order": "none"}, "notes_on_the_results": {"notes": ["The free electrons' plasma energy is 3.84 eV (4.2 across c and 3.1 along c). The plasmon is given for light polarised across c, where the crystal conducts best. That polarisation's ε₁ first rises through zero at 3.55 eV, but with an ε₂ of 6.0 that is too damped to count as a plasmon. The lowest zero that is sharp, or has little loss, is the plasmon at 12.33 eV.", "Up to 8 eV, the mean ε₂ of the transitions between bands has a local peak of 9.3 at 4.2 eV. For light polarised across c, the ε₂ of the transitions between bands is already over 1 at 0.3 eV, the lowest energy that is looked at, so no onset is given. A clear window, in which it stays under 1 just above the plasmon, is looked for only where the plasmon lies under 5 eV.", "At 633 nm, depending on the polarisation, it reflects 68% across c and 74% along c, a contrast of 6 points.", "Between 0.5 and 5 eV, a small sphere of it in water absorbs with its most prominent peak at 3.40 eV, where its cross-section for each volume is 51 μm² per μm³ and ε is −1.3 + 5.8i for the polarisation that absorbs most. By 5 eV that cross-section has risen further, to 79. The sphere's plasmon needs ε₁ near −3.5 and a small ε₂.", "From 3.56 eV to 3.83 eV, ε₁ is negative for one polarisation and positive for another, and that is the widest of several such stretches. But to count as hyperbolic it has to be larger in size than ε₂ in both, and no such range is 0.05 eV wide. Within that stretch it comes nearest at 3.72 eV, where ε is 0.74 + 6.9i across c and −1.1 + 6.6i along c."]}, "run_times": {"this_property": ["r²SCAN single point with independent-particle optics (10 atoms, 300 k-points, 75-point k-mesh for the optics, 149 bands, k·p interpolation between the k-points): 84 s on 4 vCPUs (AMD EPYC)."]}}